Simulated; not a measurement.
{"material": "amorphous SiO₂/largely crystalline HfO₂ with an oxide layer of 75% Sn and 25% Nd", "family": "dipole layers between amorphous silica and largely crystalline hafnia", "design": {"dopant": "Sn", "codopant": "Nd", "share": 25}, "added_cations_1e14_per_cm2": {"Nd": 1.81, "Sn": 5.44}, "method": "Learned potentials made this structure. NEP89 quenched the two films, and PET-MAD relaxed them, and then, with every mass set to 25 u, melted the middle of the stack at 5000 K, held it at 3200 K for 4.5 ps, cooled it to 1400 K in 9 ps and then to 100 K, and relaxed it. r²SCAN in our DFT code at 500 eV (PAW, Γ point, dipole correction) then relaxed it for up to 12 steps, towards 0.12 eV/Å. Atoms tagged 0 stayed where the potentials put them, and those tagged 2 moved as one body. The undoped stacks' and crystalline oxides' values were calculated beforehand in our DFT code, with the same PAW files. A threshold shift is the vacuum step of a blank, which is the same stack with a layer of HfO₂, less this stack's. The learned potential is poor for open 4f shells, so it melted La in place of Nd, and only the DFT relaxation tells the two apart. There Nd is trivalent, with its 4f electrons held in the core, so their levels are left out of the gap.", "check_against_measurements": "This method missed its check: for six elements, differences between mean shifts were 0.32 V off, where 0.25 was allowed and predicting no change gives 0.44. That supports a large change's direction, and not its size. The other quantities are unchecked. No measured shift was compared for Nd. No measured shift was compared for Sn.", "limits": "There is no silicon channel, gate metal or fixed charge, and the layer was put at the interface by hand. The potentials have no explicit long-range electrostatics. PET-MAD's energies favour large dipoles more than r²SCAN's do, so it probably exaggerates differences between layers. The slab's free faces can set its gap. The melt's height is fixed by an assumed volume for each oxide, which the added thickness mostly repeats.", "note": "This is one small glass. Its step scatters from glass to glass by 0.6 to 1.2 V, depending on the layer, so only the mean of many is a prediction. A state's shares are as our DFT code divides it among the atoms, and another division would give other shares.", "caution": "Some of these results are doubtful; see the notes after them.", "zero_of_the_shifts": "The blank only adds HfO₂ to HfO₂, which should shift nothing, yet its vacuum step lies 0.26 ± 0.05 V from that of the stack with no layer, for an unknown cause. So the zero of these shifts is unsure by about that much, and those from the blank were mostly more negative than the measured ones. This layer's mean shift is negative from the blank and positive from the stack with no layer, so the calculation doesn't show which way it moves a threshold.", "threshold_shift_of_all_cells_V": {"mean": -0.174, "standard_error": 0.07, "cells": 122, "mean_from_the_stack_with_no_layer": 0.072}, "r2SCAN": {"vacuum_step_hafnia_less_silica_eV": -1.338, "slab_gap_eV": 2.912, "highest_filled_state_shares": {"O": 0.95, "Si": 0.0, "Hf": 0.05, "Sn": 0.0, "Nd": 0.0}, "lowest_empty_state_shares": {"O": 0.59, "Si": 0.04, "Hf": 0.03, "Sn": 0.33, "Nd": 0.01}, "threshold_shift_V": 0.388, "largest_force_left_eV_per_angstrom": 0.079, "dopants": {"Nd": {"effective_coordination_number": 5.39, "oxygen_bond_angstrom": 2.401, "share_of_its_oxygens_on_Si": 0.33, "share_of_its_oxygens_on_Hf": 0.67}, "Sn": {"effective_coordination_number": 5.17, "oxygen_bond_angstrom": 2.035, "share_of_its_oxygens_on_Si": 0.38, "share_of_its_oxygens_on_Hf": 0.5}}, "Si_O_Si_bridges": 42, "oxygens_on_one_Si": 12, "O_O_bonds": 0}, "structure_from_the_learned_potentials": {"cell_angstrom": [10.5, 10.5, 29.0], "elements": "O O O O Si O O Si O O O Si O O Si O O Si O O O O O O O O O O Si O Si O Si O O Si O Si O O O O Si O Si O O Si O O Si Si Si O O Si O O O O O Si Si O Si Si O Si Si Si O O O O O O O O O O Hf Hf Hf Hf Hf O Hf O O Hf Hf O O O O O O O O Hf O O O Hf Hf O Hf O O Hf Hf O Hf O O Hf O O O O O O Hf O O Hf Hf Hf O O Hf Hf Hf O Hf O O O O O O O O O O O O O Sn O Sn Sn Nd O O Sn Nd O O O O O Sn Sn O O O", "tags": "01000010101100001000110010110110011101110110101010101000111111100011011021212121222121112212122222112212122111122221211112211211211122221111122111111111111111111111111", "positions_angstrom": [[1.927, 1.31, 7.515], [9.011, 10.207, 13.8], [3.949, 4.829, 5.744], [0.362, 1.265, 5.394], [1.901, 1.433, 5.882], [4.692, 8.739, 5.26], [4.855, 9.297, 18.926], [2.369, 4.428, 5.874], [1.901, 2.032, 13.028], [0.579, 6.617, 7.318], [2.452, 4.932, 13.465], [4.42, 8.221, 14.892], [9.398, 4.539, 7.095], [5.057, 4.369, 7.945], [8.849, 8.543, 5.94], [2.846, 0.21, 5.368], [2.269, 8.462, 10.685], [0.757, 1.27, 8.632], [10.086, 7.746, 5.219], [2.122, 8.178, 5.739], [5.57, 2.524, 9.982], [8.475, 4.111, 10.596], [7.41, 8.107, 5.307], [7.438, 3.297, 8.32], [5.126, 5.325, 13.391], [5.612, 6.641, 6.554], [4.602, 7.927, 9.391], [3.626, 6.379, 11.468], [5.364, 5.053, 6.514], [0.101, 4.031, 11.87], [5.475, 3.7, 13.586], [6.166, 9.104, 7.378], [8.04, 3.655, 6.843], [2.453, 3.658, 10.945], [0.447, 5.036, 9.449], [8.904, 7.999, 9.128], [9.86, 1.13, 7.827], [0.872, 9.187, 10.416], [3.488, 1.23, 10.976], [0.562, 2.47, 9.681], [2.357, 2.89, 5.321], [8.07, 9.052, 10.048], [7.736, 5.541, 10.52], [6.804, 4.389, 6.033], [3.047, 2.48, 11.916], [1.598, 4.3, 7.33], [5.811, 0.541, 11.915], [5.981, 8.136, 6.07], [8.41, 1.218, 11.208], [1.528, 5.65, 5.119], [5.06, 1.095, 10.542], [9.491, 1.085, 6.24], [6.073, 3.788, 9.085], [8.904, 10.156, 5.788], [3.611, 9.394, 7.566], [0.962, 7.053, 5.801], [7.089, 3.726, 13.212], [10.42, 8.102, 9.712], [8.37, 6.48, 9.362], [1.088, 10.45, 9.472], [6.241, 5.083, 10.064], [5.568, 9.611, 12.678], [3.753, 7.844, 10.778], [8.875, 8.168, 7.514], [4.966, 9.235, 8.457], [0.256, 5.11, 7.833], [10.387, 0.877, 15.663], [0.902, 3.848, 10.451], [3.306, 9.262, 5.967], [3.613, 5.939, 13.04], [5.233, 0.019, 9.375], [8.444, 2.309, 6.02], [2.664, 6.722, 23.818], [2.822, 10.4, 20.249], [2.66, 1.473, 23.821], [9.024, 0.722, 17.782], [6.161, 9.162, 23.877], [1.314, 6.675, 17.019], [4.408, 1.512, 21.867], [7.793, 6.31, 11.943], [9.662, 5.351, 22.347], [4.412, 2.766, 23.451], [0.913, 8.014, 23.449], [10.474, 2.127, 17.203], [7.91, 8.015, 23.449], [7.049, 6.99, 18.271], [0.797, 6.412, 19.255], [0.94, 4.301, 18.298], [7.911, 1.515, 21.866], [0.912, 2.764, 23.45], [1.409, 8.574, 16.155], [2.662, 9.163, 23.881], [3.637, 8.486, 16.286], [0.913, 4.236, 22.061], [0.908, 1.514, 21.865], [2.662, 3.914, 23.879], [9.66, 6.719, 23.819], [7.909, 6.765, 21.864], [7.236, 9.233, 17.021], [4.394, 1.047, 19.522], [6.16, 6.722, 23.819], [9.662, 3.91, 23.872], [1.085, 1.559, 18.849], [2.664, 0.101, 22.352], [8.458, 0.009, 15.877], [6.161, 1.473, 23.821], [6.161, 5.351, 22.348], [7.126, 1.373, 15.729], [9.938, 5.37, 20.259], [8.751, 8.017, 17.83], [4.333, 4.683, 19.32], [7.911, 9.488, 22.061], [6.162, 0.102, 22.351], [9.662, 9.159, 23.872], [6.162, 3.913, 23.876], [8.145, 1.309, 19.657], [4.409, 6.763, 21.862], [5.77, 7.435, 15.428], [4.365, 6.772, 18.776], [9.974, 5.311, 14.531], [4.61, 1.27, 17.622], [4.411, 4.236, 22.062], [4.411, 8.013, 23.449], [7.012, 8.871, 12.808], [7.037, 2.527, 18.522], [7.912, 2.766, 23.45], [5.557, 8.035, 17.5], [1.071, 3.243, 19.963], [4.412, 9.486, 22.062], [2.424, 5.314, 20.191], [0.92, 9.925, 19.472], [3.884, 8.121, 20.152], [9.663, 0.101, 22.349], [0.915, 9.487, 22.062], [2.662, 5.351, 22.349], [7.911, 4.238, 22.06], [6.239, 0.555, 20.239], [6.001, 5.01, 20.278], [3.352, 2.87, 19.712], [10.14, 8.209, 19.221], [9.185, 3.617, 16.95], [9.662, 1.469, 23.822], [0.911, 6.762, 21.864], [2.018, 8.054, 19.701], [1.538, 9.512, 14.406], [5.224, 4.229, 17.668], [5.224, 3.303, 15.09], [9.858, 2.319, 13.582], [5.887, 2.511, 16.8], [4.889, 9.607, 14.156], [0.811, 3.829, 13.778], [0.425, 0.467, 13.708], [7.554, 6.276, 14.017], [3.506, 7.286, 13.943], [9.726, 8.568, 16.159], [8.491, 9.867, 11.827], [7.963, 4.687, 19.01], [9.423, 6.148, 17.7], [1.36, 9.817, 17.58], [9.657, 0.052, 20.278], [4.56, 8.789, 11.776], [0.106, 9.757, 11.792], [0.105, 5.068, 16.468], [8.627, 2.91, 12.111], [1.112, 3.413, 15.737], [4.445, 2.954, 12.59], [9.504, 2.81, 19.815]]}, "structure_after_r2SCAN": {"cell_angstrom": [10.5, 10.5, 29.0], "elements": "O O O O Si O O Si O O O Si O O Si O O Si O O O O O O O O O O Si O Si O Si O O Si O Si O O O O Si O Si O O Si O O Si Si Si O O Si O O O O O Si Si O Si Si O Si Si Si O O O O O O O O O O Hf Hf Hf Hf Hf O Hf O O Hf Hf O O O O O O O O Hf O O O Hf Hf O Hf O O Hf Hf O Hf O O Hf O O O O O O Hf O O Hf Hf Hf O O Hf Hf Hf O Hf O O O O O O O O O O O O O Sn O Sn Sn Nd O O Sn Nd O O O O O Sn Sn O O O", "tags": "01000010101100001000110010110110011101110110101010101000111111100011011021212121222121112212122222112212122111122221211112211211211122221111122111111111111111111111111", "positions_angstrom": [[1.927, 1.31, 7.515], [9.207, 10.351, 13.792], [3.949, 4.829, 5.744], [0.362, 1.265, 5.394], [1.901, 1.433, 5.882], [4.692, 8.739, 5.26], [5.248, 9.496, 18.836], [2.369, 4.428, 5.874], [1.98, 2.141, 12.996], [0.579, 6.617, 7.318], [2.527, 5.058, 13.448], [4.655, 8.316, 14.849], [9.398, 4.539, 7.095], [5.057, 4.369, 7.945], [8.849, 8.543, 5.94], [2.846, 0.21, 5.368], [2.379, 8.513, 10.688], [0.757, 1.27, 8.632], [10.086, 7.746, 5.219], [2.122, 8.178, 5.739], [5.579, 2.563, 9.963], [8.51, 4.145, 10.593], [7.41, 8.107, 5.307], [7.438, 3.297, 8.32], [5.224, 5.382, 13.434], [5.612, 6.641, 6.554], [4.659, 7.917, 9.374], [3.743, 6.437, 11.498], [5.364, 5.053, 6.514], [0.183, 4.115, 11.83], [5.552, 3.752, 13.572], [6.166, 9.104, 7.378], [8.04, 3.655, 6.843], [2.525, 3.707, 10.887], [0.474, 5.055, 9.436], [8.98, 8.017, 9.128], [9.86, 1.13, 7.827], [0.958, 9.182, 10.399], [3.538, 1.267, 10.982], [0.599, 2.479, 9.685], [2.357, 2.89, 5.321], [8.198, 9.106, 10.044], [7.78, 5.584, 10.511], [6.804, 4.389, 6.033], [3.13, 2.555, 11.877], [1.598, 4.3, 7.33], [5.902, 0.618, 11.855], [5.981, 8.136, 6.07], [8.535, 1.276, 11.213], [1.528, 5.65, 5.119], [5.096, 1.128, 10.508], [9.491, 1.085, 6.24], [6.09, 3.822, 9.08], [8.904, 10.156, 5.788], [3.611, 9.394, 7.566], [0.962, 7.053, 5.801], [7.173, 3.804, 13.21], [10.515, 8.088, 9.687], [8.434, 6.502, 9.349], [1.117, 10.453, 9.457], [6.287, 5.121, 10.042], [5.721, 9.686, 12.616], [3.856, 7.882, 10.784], [8.875, 8.168, 7.514], [4.966, 9.235, 8.457], [0.256, 5.11, 7.833], [10.658, 1.094, 15.624], [0.967, 3.873, 10.416], [3.306, 9.262, 5.967], [3.729, 6.025, 13.07], [5.23, 0.034, 9.354], [8.444, 2.309, 6.02], [3.057, 6.969, 23.722], [3.215, 10.601, 20.151], [3.053, 1.72, 23.725], [9.327, 0.937, 17.73], [6.555, 9.409, 23.781], [1.637, 6.852, 16.883], [4.802, 1.759, 21.771], [7.839, 6.381, 11.905], [10.056, 5.598, 22.251], [4.805, 3.012, 23.355], [1.306, 8.261, 23.353], [10.76, 2.361, 17.183], [8.304, 8.262, 23.352], [7.395, 7.116, 18.102], [1.151, 6.641, 19.154], [1.289, 4.486, 18.188], [8.304, 1.762, 21.77], [1.305, 3.011, 23.354], [1.711, 8.768, 16.081], [3.056, 9.409, 23.784], [3.937, 8.633, 16.26], [1.307, 4.483, 21.965], [1.301, 1.76, 21.769], [3.056, 4.16, 23.782], [10.054, 6.966, 23.723], [8.302, 7.011, 21.768], [7.536, 9.42, 16.954], [4.778, 1.264, 19.454], [6.553, 6.968, 23.723], [10.055, 4.157, 23.776], [1.46, 1.776, 18.764], [3.058, 0.348, 22.256], [8.723, 0.22, 15.847], [6.555, 1.719, 23.725], [6.555, 5.598, 22.252], [7.447, 1.631, 15.697], [10.318, 5.592, 20.178], [9.079, 8.231, 17.789], [4.728, 4.92, 19.227], [8.305, 9.734, 21.965], [6.555, 0.348, 22.255], [10.056, 9.406, 23.776], [6.556, 4.16, 23.78], [8.503, 1.551, 19.587], [4.803, 7.009, 21.766], [6.034, 7.542, 15.326], [4.727, 6.99, 18.735], [10.064, 5.46, 14.506], [4.933, 1.47, 17.561], [4.805, 4.482, 21.965], [4.805, 8.26, 23.353], [7.176, 8.987, 12.774], [7.33, 2.781, 18.502], [8.306, 3.012, 23.353], [5.887, 8.195, 17.419], [1.493, 3.474, 19.871], [4.805, 9.732, 21.966], [2.783, 5.515, 20.075], [1.288, 10.152, 19.378], [4.244, 8.382, 20.072], [10.057, 0.347, 22.253], [1.309, 9.734, 21.966], [3.056, 5.597, 22.252], [8.305, 4.484, 21.964], [6.623, 0.741, 20.156], [6.403, 5.233, 20.174], [3.742, 3.099, 19.626], [10.494, 8.445, 19.154], [9.452, 3.866, 16.939], [10.055, 1.715, 23.726], [1.304, 7.008, 21.768], [2.394, 8.27, 19.571], [1.764, 9.676, 14.322], [5.57, 4.5, 17.534], [5.307, 3.289, 15.054], [9.944, 2.455, 13.579], [6.184, 2.734, 16.76], [5.056, 9.703, 14.093], [0.879, 3.97, 13.726], [0.605, 0.613, 13.686], [7.648, 6.23, 13.994], [3.67, 7.374, 13.978], [10.054, 8.785, 16.154], [8.66, 9.929, 11.812], [8.37, 4.894, 18.958], [9.814, 6.378, 17.722], [1.703, 10.029, 17.488], [10.034, 0.3, 20.19], [4.724, 8.818, 11.741], [0.228, 9.753, 11.782], [0.376, 5.283, 16.406], [8.707, 2.97, 12.106], [1.31, 3.613, 15.653], [4.519, 3.05, 12.548], [9.878, 3.04, 19.663]]}, "notes_on_the_results": {"known_limit": "Where our DFT code holds a lanthanide's 4f shell in the core, it uses pslibrary's PAW files with an added f projector. That projector was set by agreement with VASP, so a repeat in VASP isn't wholly independent. "}, "run_times": ["melt and quench of 2 cells with the learned potential PET-MAD, 64 runs (167 atoms): 2,183 to 5,127 s each on 4 vCPUs (AMD EPYC, Intel Xeon).", "r²SCAN relaxation in our DFT code, 128 runs (167 atoms): 126 to 1,354 s each on 16 vCPUs (AMD EPYC, Intel Xeon).", "HSE06 single point in our DFT code, 3 runs (167 atoms): 932 to 1,155 s each on 16 vCPUs (Intel Xeon)."]}